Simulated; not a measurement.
{"material": "amorphous SiO₂/largely crystalline HfO₂ with an oxide layer of 50% Al and 50% Zr", "family": "dipole layers between amorphous silica and largely crystalline hafnia", "design": {"dopant": "Al", "codopant": "Zr", "share": 50}, "added_cations_1e14_per_cm2": {"Al": 3.63, "Zr": 3.63}, "method": "Learned potentials made this structure. NEP89 quenched the two films, and PET-MAD relaxed them, and then, with every mass set to 25 u, melted the middle of the stack at 5000 K, held it at 3200 K for 4.5 ps, cooled it to 1400 K in 9 ps and then to 100 K, and relaxed it. r²SCAN at 500 eV (PAW, Γ point, dipole correction) then relaxed it for up to 12 steps, towards 0.12 eV/Å. Atoms tagged 0 stayed where the potentials put them, and those tagged 2 moved as one body. The undoped stacks' and crystalline oxides' values were calculated beforehand in the DFT code, with the same PAW files. A threshold shift is the vacuum step of a blank, which is the same stack with a layer of HfO₂, less this stack's.", "check_against_measurements": "This method missed its check: for six elements, differences between mean shifts were 0.32 V off, where 0.25 was allowed and predicting no change gives 0.44. That supports a large change's direction, and not its size. The other quantities are unchecked. Measured with Al alone, in other stacks: +40 mV for each 10¹⁴/cm² (Suarez-Segovia et al., IEEE Electron Device Letters), and +0.12 V for 0.56 nm of its oxide (Zheng et al., IEEE Transactions on Electron Devices, 2022). No measured shift was compared for Zr.", "limits": "There is no silicon channel, gate metal or fixed charge, and the layer was put at the interface by hand. The potentials have no explicit long-range electrostatics. PET-MAD's energies favour large dipoles more than r²SCAN's do, so it probably exaggerates differences between layers. The slab's free faces can set its gap. The melt's height is fixed by an assumed volume for each oxide, which the added thickness mostly repeats.", "note": "This is one small glass. Its step scatters from glass to glass by 0.6 to 1.2 V, depending on the layer, so only the mean of many is a prediction. A state's shares are as the DFT code divides it among the atoms, and another division would give other shares.", "zero_of_the_shifts": "The blank only adds HfO₂ to HfO₂, which should shift nothing, yet its vacuum step lies 0.26 ± 0.05 V from that of the stack with no layer, for an unknown cause. So the zero of these shifts is unsure by about that much, and those from the blank were mostly more negative than the measured ones.", "threshold_shift_of_all_cells_V": {"mean": 0.092, "standard_error": 0.076, "cells": 128, "mean_from_the_stack_with_no_layer": 0.357}, "r2SCAN": {"vacuum_step_hafnia_less_silica_eV": 0.859, "slab_gap_eV": 1.938, "highest_filled_state_shares": {"O": 0.94, "Si": 0.0, "Hf": 0.06, "Al": 0.0, "Zr": 0.0}, "lowest_empty_state_shares": {"O": 0.52, "Si": 0.47, "Hf": 0.0, "Al": 0.01, "Zr": 0.0}, "threshold_shift_V": -2.477, "largest_force_left_eV_per_angstrom": 0.106, "dopants": {"Al": {"effective_coordination_number": 3.68, "oxygen_bond_angstrom": 1.769, "share_of_its_oxygens_on_Si": 0.64, "share_of_its_oxygens_on_Hf": 0.21}, "Zr": {"effective_coordination_number": 5.39, "oxygen_bond_angstrom": 2.102, "share_of_its_oxygens_on_Si": 0.06, "share_of_its_oxygens_on_Hf": 0.69}}, "Si_O_Si_bridges": 42, "oxygens_on_one_Si": 11, "O_O_bonds": 0}, "structure_from_the_learned_potentials": {"cell_angstrom": [10.5, 10.5, 29.0], "elements": "O O O O Si O Si O O O O O Si O O Si Si Si O Si Si O O O Si O Si O O Si O O O Si O O O O O Si Si O O Si O O O O O Si Si O O O O O O Si Si O Si O O O Si Si O O Si O O Si O O Hf Hf O O O O O O O O O Hf Hf O Hf O Hf Hf Hf Hf O O Hf O Hf O O O O O O O O Hf Hf O Hf Hf Hf O O O Hf O O O O O O Hf O Hf O O O O O O Hf Hf O O O Hf O O O O Hf Hf O O Al O O O O Zr O O O O O O O Zr Zr Al O Al Zr Al", "tags": "1011000011011110101110010000111011011111000100010111010000001110010100101121121211222112121112222122121112122222112222212112111112122121111222121111111111111111111111", "positions_angstrom": [[0.993, 8.856, 10.078], [8.443, 6.073, 7.898], [0.676, 5.274, 14.987], [5.688, 0.02, 12.013], [9.724, 2.888, 8.379], [2.887, 0.908, 8.083], [4.263, 3.494, 7.051], [10.034, 6.24, 5.888], [10.349, 0.1, 11.443], [2.606, 1.264, 13.187], [4.219, 4.968, 6.384], [1.052, 5.9, 11.844], [3.549, 1.76, 9.302], [5.607, 4.989, 9.422], [3.548, 6.314, 12.781], [7.697, 0.242, 5.909], [2.111, 2.345, 12.135], [8.454, 5.959, 6.264], [6.325, 2.374, 10.826], [2.551, 5.32, 11.96], [5.036, 6.638, 12.146], [3.634, 6.554, 8.246], [2.22, 6.694, 6.082], [0.521, 2.544, 11.851], [1.938, 1.7, 6.997], [7.77, 4.581, 5.674], [6.352, 8.117, 6.168], [4.83, 7.526, 6.024], [7.051, 1.811, 15.147], [6.033, 0.762, 10.627], [7.42, 3.605, 17.594], [3.028, 2.708, 6.295], [8.915, 8.708, 9.013], [9.384, 5.786, 9.13], [8.655, 2.882, 7.192], [9.386, 2.039, 9.762], [5.758, 7.875, 12.87], [5.836, 5.205, 12.119], [2.734, 2.081, 10.642], [9.772, 1.619, 11.36], [7.491, 9.409, 8.552], [9.236, 10.458, 5.465], [0.541, 7.594, 7.982], [0.705, 9.244, 11.654], [6.641, 9.567, 5.436], [3.904, 3.24, 8.644], [10.012, 4.357, 9.014], [7.014, 10.172, 9.898], [6.643, 8.289, 7.751], [4.312, 5.972, 9.599], [9.583, 4.915, 14.674], [2.062, 9.25, 12.472], [7.672, 0.173, 7.543], [10.139, 8.104, 12.173], [0.144, 10.117, 7.75], [0.609, 8.67, 5.581], [5.844, 3.1, 6.88], [0.024, 8.908, 8.83], [0.727, 7.261, 6.382], [7.322, 1.73, 5.356], [10.078, 6.498, 12.092], [2.563, 3.852, 12.67], [3.15, 5.169, 10.448], [1.306, 0.767, 5.825], [0.179, 10.134, 6.12], [5.882, 9.464, 13.222], [0.671, 2.4, 7.798], [4.797, 7.157, 10.601], [3.73, 6.478, 6.648], [7.495, 7.1, 5.622], [4.765, 0.783, 9.638], [7.357, 3.101, 6.263], [7.437, 5.389, 19.475], [2.369, 3.829, 17.755], [7.336, 7.232, 23.215], [1.003, 3.902, 19.493], [10.043, 7.955, 14.812], [8.484, 1.983, 23.643], [4.88, 3.846, 17.916], [8.81, 3.734, 21.83], [7.33, 2.127, 19.852], [10.456, 9.07, 19.83], [3.233, 5.479, 23.641], [0.836, 3.73, 21.638], [0.797, 8.982, 23.596], [0.928, 0.478, 19.508], [8.694, 2.172, 18.453], [8.485, 8.981, 23.644], [6.176, 3.856, 19.503], [6.084, 3.735, 21.631], [6.248, 10.491, 16.144], [3.479, 2.118, 18.194], [0.888, 7.148, 19.462], [7.336, 3.733, 23.217], [3.239, 8.986, 23.64], [6.043, 8.984, 23.585], [4.675, 8.985, 22.11], [10.072, 0.688, 17.932], [9.927, 8.983, 22.121], [3.238, 1.983, 23.639], [8.306, 7.363, 18.292], [3.555, 3.733, 21.822], [1.695, 2.215, 15.789], [2.232, 0.462, 17.917], [2.482, 7.721, 18.474], [3.56, 7.233, 21.83], [10.03, 3.706, 18.061], [4.675, 1.985, 22.11], [7.339, 0.231, 23.217], [0.794, 1.984, 23.598], [9.927, 1.984, 22.122], [2.089, 3.731, 23.22], [6.088, 0.097, 19.45], [8.65, 5.466, 15.88], [8.808, 7.236, 21.825], [6.039, 5.484, 23.587], [2.089, 7.233, 23.221], [6.086, 7.231, 21.629], [0.838, 7.236, 21.636], [4.899, 5.481, 20.023], [3.559, 0.236, 21.823], [2.17, 5.524, 19.718], [7.294, 9.673, 13.97], [2.094, 0.232, 23.222], [4.873, 1.604, 16.624], [6.486, 7.33, 19.5], [0.202, 6.419, 17.632], [10.103, 1.993, 20.028], [4.778, 1.846, 19.749], [0.791, 5.487, 23.589], [5.379, 6.953, 17.941], [8.481, 5.486, 23.64], [4.672, 5.482, 22.112], [5.846, 3.234, 16.15], [6.043, 1.986, 23.584], [5.07, 8.931, 20.079], [10.115, 5.488, 19.976], [8.861, 5.44, 17.896], [7.582, 9.245, 19.66], [8.812, 0.233, 21.831], [0.837, 0.232, 21.641], [6.086, 0.232, 21.63], [8.854, 9.291, 18.051], [9.923, 5.486, 22.116], [7.514, 0.614, 17.761], [7.873, 9.148, 16.291], [2.905, 10.123, 13.764], [9.367, 3.335, 14.538], [9.265, 6.313, 10.585], [9.623, 0.402, 14.885], [5.332, 9.876, 17.703], [1.014, 7.48, 16.049], [2.026, 9.569, 15.21], [4.688, 9.88, 14.28], [8.571, 1.722, 12.414], [9.269, 5.682, 13.199], [2.741, 6.122, 16.324], [2.118, 2.167, 19.76], [0.21, 8.999, 17.115], [0.933, 0.429, 16.186], [3.637, 6.076, 18.233], [5.93, 4.04, 10.845], [4.304, 4.004, 15.209], [8.624, 1.803, 14.196], [2.354, 4.168, 15.668], [8.852, 9.239, 14.814]]}, "structure_after_r2SCAN": {"cell_angstrom": [10.5, 10.5, 29.0], "elements": "O O O O Si O Si O O O O O Si O O Si Si Si O Si Si O O O Si O Si O O Si O O O Si O O O O O Si Si O O Si O O O O O Si Si O O O O O O Si Si O Si O O O Si Si O O Si O O Si O O Hf Hf O O O O O O O O O Hf Hf O Hf O Hf Hf Hf Hf O O Hf O Hf O O O O O O O O Hf Hf O Hf Hf Hf O O O Hf O O O O O O Hf O Hf O O O O O O Hf Hf O O O Hf O O O O Hf Hf O O Al O O O O Zr O O O O O O O Zr Zr Al O Al Zr Al", "tags": "1011000011011110101110010000111011011111000100010111010000001110010100101121121211222112121112222122121112122222112222212112111112122121111222121111111111111111111111", "positions_angstrom": [[0.995, 9.029, 10.065], [8.443, 6.073, 7.898], [0.417, 5.694, 14.798], [5.381, -0.009, 11.821], [9.724, 2.888, 8.379], [2.887, 0.908, 8.083], [4.263, 3.494, 7.051], [10.034, 6.24, 5.888], [10.23, 0.208, 11.511], [2.503, 1.472, 13.237], [4.219, 4.968, 6.384], [0.924, 5.931, 11.749], [3.604, 1.751, 9.272], [5.584, 4.984, 9.478], [3.39, 6.455, 12.666], [7.697, 0.242, 5.909], [2.118, 2.455, 12.061], [8.454, 5.959, 6.264], [6.23, 2.381, 10.856], [2.445, 5.423, 11.85], [4.935, 6.721, 12.166], [3.634, 6.554, 8.246], [2.22, 6.694, 6.082], [0.568, 2.627, 11.624], [1.938, 1.7, 6.997], [7.77, 4.581, 5.674], [6.352, 8.117, 6.168], [4.83, 7.526, 6.024], [6.765, 2.317, 14.873], [5.994, 0.769, 10.558], [7.028, 4.274, 17.334], [3.028, 2.708, 6.295], [8.917, 8.708, 8.98], [9.366, 5.772, 9.125], [8.655, 2.882, 7.192], [9.33, 2.032, 9.709], [5.573, 7.971, 12.935], [5.715, 5.266, 12.166], [2.899, 2.026, 10.679], [9.739, 1.746, 11.321], [7.491, 9.409, 8.552], [9.236, 10.458, 5.465], [0.541, 7.594, 7.982], [0.665, 9.393, 11.648], [6.641, 9.567, 5.436], [3.904, 3.24, 8.644], [10.012, 4.357, 9.014], [7.049, 10.176, 9.916], [6.643, 8.289, 7.751], [4.311, 6.002, 9.608], [9.33, 5.319, 14.582], [2.02, 9.445, 12.47], [7.672, 0.173, 7.543], [10.147, 8.201, 12.061], [0.144, 10.117, 7.75], [0.609, 8.67, 5.581], [5.844, 3.1, 6.88], [0.024, 8.908, 8.83], [0.727, 7.261, 6.382], [7.322, 1.73, 5.356], [9.993, 6.623, 12.008], [2.509, 3.969, 12.552], [3.063, 5.254, 10.359], [1.306, 0.767, 5.825], [0.179, 10.134, 6.12], [5.794, 9.584, 13.108], [0.671, 2.4, 7.798], [4.798, 7.197, 10.589], [3.73, 6.478, 6.648], [7.495, 7.1, 5.622], [4.893, 0.824, 9.39], [7.357, 3.101, 6.263], [6.952, 6.09, 19.196], [2.009, 4.657, 17.579], [6.85, 7.962, 22.944], [0.582, 4.646, 19.246], [9.871, 8.478, 14.636], [7.998, 2.712, 23.372], [4.483, 4.515, 17.563], [8.324, 4.464, 21.559], [6.897, 2.83, 19.577], [9.985, 9.785, 19.55], [2.747, 6.209, 23.37], [0.35, 4.46, 21.366], [0.311, 9.712, 23.325], [0.499, 1.192, 19.287], [8.296, 2.855, 18.195], [7.999, 9.71, 23.372], [5.712, 4.525, 19.22], [5.598, 4.464, 21.359], [5.861, 11.079, 15.942], [2.987, 2.788, 17.84], [0.425, 7.854, 19.2], [6.85, 4.462, 22.946], [2.753, 9.716, 23.368], [5.557, 9.714, 23.313], [4.189, 9.714, 21.839], [9.746, 1.421, 17.646], [9.441, 9.713, 21.85], [2.752, 2.713, 23.368], [7.867, 8.066, 18.005], [3.069, 4.462, 21.551], [1.736, 2.753, 15.91], [1.89, 0.98, 17.822], [1.952, 8.343, 18.018], [3.074, 7.963, 21.559], [9.618, 4.409, 17.831], [4.189, 2.714, 21.838], [6.853, 0.961, 22.945], [0.308, 2.714, 23.327], [9.441, 2.713, 21.851], [1.603, 4.461, 22.949], [5.659, 0.818, 19.216], [8.331, 5.988, 15.644], [8.322, 7.966, 21.554], [5.553, 6.213, 23.316], [1.603, 7.962, 22.95], [5.6, 7.961, 21.357], [0.352, 7.965, 21.365], [4.407, 6.127, 19.738], [3.073, 0.965, 21.552], [1.712, 6.298, 19.532], [7.313, 9.886, 13.466], [1.607, 0.962, 22.95], [4.562, 2.223, 16.37], [6.046, 8.066, 19.24], [-0.23, 7.068, 17.393], [9.652, 2.704, 19.772], [4.33, 2.555, 19.426], [0.305, 6.217, 23.317], [4.916, 7.662, 17.708], [7.995, 6.215, 23.368], [4.186, 6.212, 21.841], [5.532, 3.829, 15.875], [5.557, 2.715, 23.312], [4.607, 9.658, 19.815], [9.637, 6.228, 19.696], [8.42, 6.122, 17.686], [7.145, 9.932, 19.418], [8.326, 0.962, 21.559], [0.351, 0.961, 21.37], [5.6, 0.962, 21.359], [8.452, 9.979, 17.819], [9.437, 6.216, 21.844], [7.156, 1.251, 17.543], [7.529, 9.815, 15.99], [2.83, 10.342, 13.769], [9.174, 3.725, 14.546], [9.2, 6.405, 10.516], [9.44, 0.891, 14.714], [4.946, 10.517, 17.481], [0.801, 8.096, 15.956], [1.865, 10.004, 15.195], [4.659, 10.132, 14.216], [8.553, 2.108, 12.311], [9.032, 5.911, 13.042], [2.487, 6.732, 16.023], [1.661, 2.9, 19.422], [-0.179, 9.689, 16.876], [0.705, 0.957, 16.053], [3.218, 6.711, 18.023], [5.893, 4.063, 10.929], [4.049, 4.6, 14.879], [8.409, 2.247, 14.087], [2.138, 4.795, 15.476], [8.66, 9.725, 14.62]]}, "run_times": ["melt and quench of 2 cells with the learned potential PET-MAD, 64 runs (166 atoms): 2,160 to 4,729 s each on 4 vCPUs (Intel Xeon).", "r²SCAN relaxation, 128 runs (166 atoms): 83 to 837 s each on 16 vCPUs (AMD EPYC, Intel Xeon).", "HSE06 single point, 4 runs (166 atoms): 379 to 714 s each on 16 vCPUs (AMD EPYC, Intel Xeon)."]}